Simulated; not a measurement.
{"formula": "Na3Ni2OsO6", "space_group": "C2/m", "property": "magnetic ordering temperature, exchange couplings and magnons", "method": {"name": "r²SCAN linear response, with a classical Monte Carlo", "program": "The DFT code and UppASD 6.0.2"}, "notes": ["These values belong to the calculated collinear order, which may well not be the real one, and another order would have others.", "The spins are turned slightly, with all the electrons free to relax, and the energy is mapped on E = −Σ J e·e over pairs of unit vectors, so a positive J favours parallel spins.", "The response leaves out the U with which the crystal was relaxed.", "The model leaves out anisotropy, which can hold a collinear order against a small gain.", "The Curie–Weiss temperature is much rougher than an ordering temperature, and can have the wrong sign where couplings compete.", "A coupling's neighbours are the number of such pairs that an atom of its first site has, on average.", "The values leave out spin–orbit coupling.", "The remaining notes are on the crystal's structure and ground state.", "The magnetic orders were compared without spin–orbit coupling, which is strong on Os, and can change which is lowest.", "r²SCAN+U can choose the wrong magnetic order, or give one to a crystal that really has none."], "caution": "The crystal's structure or ground state is in some doubt; see the notes after the results.", "values": {"neel_temperature_K": null, "mean_field_temperature_K": 144, "curie_weiss_temperature_K": -274, "model_keeps_the_order": false, "magnon_bandwidth_meV": null, "mean_spins_with_what_they_induce_μB": {"Ni": 1.91, "Os": 2.81}, "chief_couplings": [{"pair": "Ni–Ni", "distance_Å": 3.05, "neighbours": 3, "spins": "parallel", "J_meV": 3.3}, {"pair": "Ni–Ni", "distance_Å": 5.29, "neighbours": 6, "spins": "parallel", "J_meV": -0.26}, {"pair": "Ni–Ni", "distance_Å": 6.11, "neighbours": 3, "spins": "parallel", "J_meV": -0.6}, {"pair": "Ni–Os", "distance_Å": 3.05, "neighbours": 3, "spins": "opposed", "J_meV": -11.7}, {"pair": "Os–Os", "distance_Å": 5.29, "neighbours": 6, "spins": "parallel", "J_meV": -7.4}, {"pair": "Os–Os", "distance_Å": 6.32, "neighbours": 2, "spins": "opposed", "J_meV": -0.47}]}, "structure": {"cell": {"a": 5.292, "b": 9.161, "c": 5.538, "beta": 108.59}, "sites": [["Na", "2a", 0, 0, 0], ["Na", "4g", 0, 0.3269, 0], ["Ni", "4h", 0, 0.1663, 0.5], ["Os", "2d", 0, 0.5, 0.5], ["O", "4i", 0.2516, 0, 0.7031], ["O", "8j", 0.2262, 0.3415, 0.7032]], "relaxed_in": "r²SCAN+U (U = 2.4 eV on Ni)", "starting_structure": "a calculated one from the Open Quantum Materials Database"}, "ground_state": {"method": "r²SCAN+U", "program": "dft", "energy_above_hull_meV_per_atom": 0, "magnetic_order": "antiferromagnetic", "kind_of_order_is_decided_in_this_method": false}, "notes_on_the_results": {"notes": ["In this calculation it is an insulator.", "All of one atom's couplings add up to: Ni +41.6, Os +27.3 meV. In such a sum each counts as positive where it favours this order. The model fades them out between 7 and 14 Å, and each sum is of the faded ones, though the chief couplings are given whole. In the model, parallel spins lie 48 meV per spin above this order, with the structure held.", "Cooling periodic samples in UppASD finds nothing that counts as another order, but minimising the model's energy in our own scripts finds a coplanar state, such as a spiral, 0.02 meV per spin below this order. That gain is 0.1% of that state's energy. In that state the Ni–Os pairs at 3.05 Å that are opposed in this order have a mean cosine of −0.96, and the Os–Os pairs at 5.29 Å that are parallel in this order have a mean cosine of +0.89.", "In a classical Monte Carlo (UppASD) a sample that wasn't shaped for the lower state orders at 47 K, against 144 K in mean field. Since that state isn't the collinear order that was calculated, only the mean-field figure, which is nearly the same for both, is given as a value. In two directions or three the order has next to no stiffness against a slow twist, since its couplings are weak there, or cancel. The Monte Carlo's figure then rests on what little holds the order together, and on the shape of the sample that was simulated, so it isn't given as a value. Whether and where the real crystal orders would also depend on quantum fluctuations and on the anisotropy, which is left out.", "The response is on a k-mesh of 108 points, with a smearing of 0.05 eV.", "With the same couplings, quantum spins that all had one S would have mean-field and Curie–Weiss temperatures (S + 1)/S times as large as these classical ones. But the model's moments differ in size, and if the real spins do too, no such factor holds.", "For Cr, Mn, Fe and Ni, r²SCAN's couplings are usually too strong (judging by Alaei et al., arXiv:2504.15764). Classical spins order too low, which partly hides that in the temperature.", "The remaining notes are on the crystal's structure and ground state.", "The magnetic order is undecided, since the lowest states are too close to rank with confidence.", "The gap depends on the order: in r²SCAN+U and on the same k-points, another state, with a net moment of 1.0 μB per formula unit, has a gap that is 0.10 eV narrower.", "The crystal has moments on Os, which has no U, and in our tests on such compounds the gap in r²SCAN+U was typically a third of HSE06's."]}, "run_times": {"this_property": ["r²SCAN single point (24 atoms, 60 k-points, spin-polarised, light settings): 10 s on 16 vCPUs (Intel Xeon).", "r²SCAN single point with exchange couplings (24 atoms, 108 k-points, spin-polarised): 4.6 min on 16 vCPUs (Intel Xeon).", "UppASD, classical Heisenberg Monte Carlo temperature scan with the model's ground state and spin waves (6 spins and 846 couplings per cell, supercells of some thousands of spins): 7.0 min on 2 vCPUs (AMD EPYC).", "Together these used 91 vCPU-minutes."]}}